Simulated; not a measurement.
{"formula": "Al0.633B0.367N", "space_group": "P6_3mc", "property": "random alloy", "of": {"alloy": "Al1-xBxN", "x": 0.367}, "method": {"name": "r²SCAN on a special quasirandom cell of 120 atoms, at 0 K and without the entropy of mixing; the gap is HSE06's without spin–orbit coupling, self-consistent on one k-point, plus what a dense mesh adds in the end members, and with degenerate band edges averaged", "program": "The DFT code, and icet 4.0 for the arrangement", "known_error": "In our tests on 14 alloys of tetrahedral semiconductors, the gap (with spin–orbit coupling, where that was calculated) was on average 0.2 eV narrower than the measured one (mostly at low temperature)."}, "notes": ["The distances are means over each shared site's 4 nearest atoms.", "The formation energy is relative to fcc Al, α-rhombohedral B and N₂ molecules.", "Our list of phases has no other structure of this formula, so none was compared."], "values": {"band_gap_eV": 5.35, "band_gap_with_spin_orbit_eV": 5.35, "gap_type": null, "bowing_at_this_x_eV": null, "end_members_gaps_in_this_structure_eV": {"AlN": 5.6, "BN": 6.53}, "mixing_energy_meV_per_atom": 240.8, "interaction_parameter_eV_per_shared_site": 2.074, "formation_energy_eV_per_atom": -1.269, "density_g_per_cm3": 3.36, "volume_Å3_per_atom": 8.66, "volume_above_vegards_law_percent": 1.3, "mean_nearest_neighbour_distances_Å": {"Al–N": 1.86, "B–N": 1.65}}, "structure": {"cell": {"a": 2.922, "c": 4.686}, "sites": [[{"Al": 0.633, "B": 0.367}, "2b", "1/3", "2/3", 0], ["N", "2b", "1/3", "2/3", 0.3802]], "relaxed_in": "r²SCAN", "starting_structure": "one between the relaxed AlN and BN, both begun in the structure of AlN, which is a measured one from the Crystallography Open Database"}, "ground_state": {"method": "r²SCAN", "program": "dft", "energy_above_hull_meV_per_atom": 270}, "notes_on_the_results": {"notes": ["The valence top has only 36% of its weight at Γ and the conduction bottom has only 16% of its weight at K, unlike an end member's, so the gap counts as neither direct nor indirect. It may be narrower in a larger cell.", "The bowing has no value, since a band edge is unlike the end members'. Taken as they stand, the gaps would give 4.56 eV.", "That figure is of the gap from Γ to K, which is 6.34 eV in AlN and 6.53 in BN.", "Among measured and predicted phases the hull is of AlN (P6_3mc) and BN (P6_3/mmc), and lies 29 meV per atom below the end members in this structure, from which the mixing energy is taken.", "The structure is the supercell's average, in AlN's symmetry, and the atoms lie up to 0.56 Å from its sites. A learned potential took the relaxation's first steps, and DFT finished it."]}, "run_times": {"this_property": ["r²SCAN single point, 6 runs (4 atoms): from 4 s (320 k-points, spin-polarised) to 5 s (1,152 k-points) on 4 vCPUs, summing to 25 s.", "r²SCAN relaxation, 2 runs (4 atoms, 5 steps): 4 s (486 k-points) and 5 s (320 k-points) on 4 vCPUs.", "r²SCAN relaxation (120 atoms, 2×2×2 k-mesh, 5 steps): 38 s on 16 vCPUs (AMD EPYC).", "r²SCAN single point with band energies, 7 runs (4 atoms): from 3 s (486 k-points, bands at 22 k-points) to 6 s (320 k-points, bands at 3 k-points) on 4 vCPUs, summing to 30 s.", "r²SCAN single point with band energies (120 atoms, 1 k-point, bands at 5 k-points): 15 s on 16 vCPUs (AMD EPYC).", "The learned potential PET-MAD, first guess at the structure, which DFT may not use (4 atoms): 13 s on 4 vCPUs (Intel Xeon).", "The learned potential PET-MAD, relaxations of the shaken end members, with the choice of their supercell (120 atoms): 43 s on 4 vCPUs (Intel Xeon).", "HSE06 single point with band energies, 4 runs (4 atoms, bands at 3 k-points): from 3 s (320 k-points) to 5 s (30 k-points) on 16 vCPUs (AMD EPYC), summing to 15 s.", "icet and the learned potential PET-MAD, search for a special quasirandom structure, and its relaxation to start DFT from (120 atoms): 51 s on 4 vCPUs (Intel Xeon).", "r²SCAN+SOC single point with band energies, 2 runs (4 atoms, 30 k-points, bands at 3 k-points): 4 to 5 s each on 4 vCPUs (AMD EPYC).", "HSE06 single point with unfolded bands (120 atoms, 1 k-point, bands at 3 k-points): 3.6 min on 16 vCPUs (AMD EPYC).", "Together these used 88 vCPU-minutes.", "Its runs, timed or not, include those on its pure end members."]}}